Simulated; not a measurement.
{"subject": "A step of wet etching: the Si–O bond of Si(OSi(OH)₃)(OH)₂–OSi(OH)₃, attacked in water by water, helped by H₃PO₄, with 3 further water molecules", "context": "The cluster is a free molecule that stands for one site of SiO₂, with no lattice to hold it. The etchant is met in hot phosphoric acid. Clusters and etchants are crossed systematically, so this needn't be a workable etch, and one step's rate isn't a film's etch rate.", "cluster_smiles": "O[Si](O)(O)O[Si:1](O)(O)[O:2][Si](O)(O)O", "etchant_smiles": "[OH2:3].OP(O)(O)=O", "numbered_atoms": "1 is the centre, 2 leaves it, and 3 or an atom like it attacks. Protons on N, O, S and halogens are free to move, so the names are of the starting forms.", "total_charge": 0, "method": {"search": "A learned potential (OrbMol-v2), with a correction for the solvent that we fitted to DFT, searched at random for the complexes, intermediates and saddles, with protons passing directly or by way of the other molecules. It kept only paths on which the named etchant breaks the named bond, though a water may bind the centre too, and which leave the cluster's other bonds whole. So an attack by another of the molecules, on another bond or on a capping group may be faster. Most of that search ran on a quicker network that we taught to copy the potential, which then refined the lowest. All structures are closed shells, so no path by way of radicals, or of the solid's own electrons and holes, was searched.", "structures_and_vibrations": "B3LYP-D4 in PySCF, in a C-PCM continuum of water with SMD's radii (but at least 2 Å for metals), then converged the lowest candidates, followed each saddle downhill to both its ends by relaxations in short steps, and gave the vibrations, by differences of its forces. Its basis is def2-SVP on H to F, and def2-TZVP on heavier atoms without the main groups' f functions, with diffuse functions on N, chalcogens and halogens. Every structure, vibration and energy here is from DFT or beyond. ", "energies": "Final energies are single points by PySCF, in the def2-TZVPD basis with density fitting, in SMD's continuum of water at 25 °C, with SMD18's radii for Br and I and at least 2 Å for each metal. Elements past Kr have def2's scalar-relativistic core potentials, and there is no other relativity, no spin–orbit coupling and no counterpoise correction. The second continuum is C-PCM, with 1.2 times the van der Waals radii (1.32 Å for H, and at least 2.4 Å for metals) and no surface tensions. The values in a vacuum are on the same structures. There most ions with two or more negative charges don't bind their last electrons, which only the basis holds in. CCSD(T) is a composite estimate of its basis limit in a vacuum, with ωB97M-V's solvation energy added: Hartree–Fock in quadruple zeta, MP2's correlation extrapolated from triple and quadruple zeta (both by PySCF), and Psi4's DLPNO-CCSD(T) less its local MP2 in triple zeta, with its normal cut-offs, but for a tight one on pairs and looser ones on triples. The bases are jun-cc-pV(n+d)Z for H, B to F and Al to Cl, cc-pwCVnZ for the d block, and aug-cc-pwCVnZ less its highest diffuse shell for the heavier p block, with core potentials from Cu on. The d block's outer cores and the heavier p block's d shells are correlated, and other cores are frozen. On 14 small reactions of ours, the local approximation was 0.014 eV (0.6% of their mean size) from canonical CCSD(T) on average, and at most 0.04 eV (3%), and bound every complex a little too weakly.", "charges_and_bond_orders": "Charges, Wiberg's bond orders (both in intrinsic atomic orbitals) and frontier levels are ωB97M-V's in SMD. Atoms are numbered by their lines in that point's own structure, and angles are in degrees.", "free_energies": "A free energy adds to each method's energy the zero-point and thermal terms of a rigid rotor and harmonic oscillator, with Grimme's free-rotor entropy for soft modes, at 1 mol/L. Each state is the lowest arrangement that was found for it, with no symmetry number or entropy of conformers, so values are for one bond. Changes of conformer and of hydrogen bonds, the moves of protons away from an intermediate's centre or within the reactants' and products' complexes, and a metal's uptake of water are all taken to be fast.", "barriers_and_rates": "The barrier is the largest rise in free energy along the path, from the separate reactants, their complex, or any intermediate that is reached before that rise's top. B3LYP-D4, with estimated thermal terms, judges which minima off the path are so reached. But where such a minimum seemed deep enough to raise the barrier, and its way in lay within about 30 kJ/mol of that top, ωB97M-V at 25 °C settles it for all methods. Every method's barrier is along the path that is lowest by ωB97M-V, which needn't be its own lowest. Rates are Eyring's, with no tunnelling or recrossing. The continuum is that of pure water at 25 °C at every temperature, which is a rough stand-in for a hot or concentrated bath, and its own entropy is counted in the energy. Bringing molecules together costs a gas's entropy here, so a barrier from the separate reactants probably grows too fast with temperature, by roughly 15 kJ/mol in 100 K, and these rates give no reliable activation energy."}, "known_errors": "These calculations missed their check against measurements, in every method. On 31 measured rates of molecules in water, ωB97M-V's barriers are 13 kJ/mol (17%) off on average, which is over a hundredfold in rate. It orders 49 of 53 clearly different pairs of molecules' rates rightly, but its differences are about as far off as the measured ones are large. Against 19 etch rates of Si, Ge and their compounds, each taken as one site's barrier, it's 27 kJ/mol (30%) off, and orders only 16 of 21 clear pairs rightly, so it doesn't predict selectivities. Its 22 activation energies are 30 kJ/mol (51%) too low on average. No molecule tested an oxidation, fluoride's attack on Si, or any bond of Si or Ge but Si–O, and nothing tested HfO₂, ZrO₂, a low-k film or any III–V compound but AlN. For Si–O bonds, ωB97M-V's barriers are 13 kJ/mol (19%) too high on average for four methylsiloxanes with H₃O⁺ and OH⁻, but 30 (30%) too low against six etch rates of silica. Water's own path also runs in such a bath, so a barrier above water's doesn't mean that this etchant slows the step. In our own tests, three new searches in place of the one, with an earlier and less thorough way of following them up, moved 102 barriers by 4 kJ/mol (6%) on average, 13 of them by over 10, and by at most 26. Converging and vibrating the structures again in a triple-zeta basis on every atom moved 21 smaller cases' barriers by 1.2 kJ/mol (1.4%) on average, and by at most 4. The forces leave out the grid's response. Adding it, on a finer grid, moved 34 structures' free energies by 0.3 kJ/mol on average (0.4% of a typical barrier), and by at most 3.", "separate_reactants": {"about": "The zero of every level is the cluster alone at 1 mol/L, and the etchant together with its waters at 1 mol/L, each in the continuum.", "cluster": {"centre": "Si6", "centre's_charge": 1.98, "centre's_neighbours": [{"atoms": "Si6–O9", "group": "O(Si), which leaves", "length_ang": 1.627, "bond_order": 0.71, "charge": -1.02, "hydrogen_bonds_accepted": 0}, {"atoms": "Si6–O5", "group": "O(Si)", "length_ang": 1.629, "bond_order": 0.7, "charge": -1.02, "hydrogen_bonds_accepted": 0, "angle_from_the_leaving_atom": 108}, {"atoms": "Si6–O7", "group": "OH", "length_ang": 1.628, "bond_order": 0.77, "charge": -0.91, "hydrogen_bonds_accepted": 0, "angle_from_the_leaving_atom": 112}, {"atoms": "Si6–O8", "group": "OH", "length_ang": 1.626, "bond_order": 0.77, "charge": -0.91, "hydrogen_bonds_accepted": 0, "angle_from_the_leaving_atom": 106}], "highest_filled_eV": -11.515, "lowest_empty_eV": 0.442}, "etchant_with_its_waters": {"molecules": "H₃PO₄ + 4 H₂O", "highest_filled_eV": -11.133}}, "mechanism": "associative: the centre takes a new group, and the bond breaks afterwards", "lowest_path_found": [{"point": "the reactants' complex", "molecules": "Si₃H₈O₁₀ + H₂PO₄⁻ + H₃O⁺ + 3 H₂O", "free_energy_at_25_C_kJ_per_mol": {"ωB97M-V": 7.4, "PBE0-D3(BJ)": -7.5, "r²SCAN-D4": -9.2, "LC-ωPBE-D3(BJ)": 5.5, "ωB97M-V in C-PCM": 12.1}, "energy_without_thermal_terms_by_ωB97M-V_kJ_per_mol": -75.9, "centre": "Si6", "centre's_charge": 1.96, "centre's_neighbours": [{"atoms": "Si6–O9", "group": "O(Si), which leaves", "length_ang": 1.633, "bond_order": 0.7, "charge": -1.02, "hydrogen_bonds_accepted": 0}, {"atoms": "Si6–O5", "group": "O(Si)", "length_ang": 1.627, "bond_order": 0.7, "charge": -1.02, "hydrogen_bonds_accepted": 0, "angle_from_the_leaving_atom": 108}, {"atoms": "Si6–O7", "group": "OH", "length_ang": 1.628, "bond_order": 0.77, "charge": -0.91, "hydrogen_bonds_accepted": 0, "angle_from_the_leaving_atom": 111}, {"atoms": "Si6–O8", "group": "OH", "length_ang": 1.624, "bond_order": 0.78, "charge": -0.94, "hydrogen_bonds_accepted": 0, "angle_from_the_leaving_atom": 111}]}, {"point": "saddle 1", "what": "Between the two ends of its descents, Si6–O20 forms.", "unstable_mode_per_cm": "149i", "that_mode_mostly_changes": ["Si6–O20"], "free_energy_at_25_C_kJ_per_mol": {"ωB97M-V": 52.5, "PBE0-D3(BJ)": 51.3, "r²SCAN-D4": 47.0, "LC-ωPBE-D3(BJ)": 54.8, "ωB97M-V in C-PCM": 52.3}, "energy_without_thermal_terms_by_ωB97M-V_kJ_per_mol": -23.2, "note": "By ωB97M-V, with the thermal terms, it lies under a neighbouring minimum, and so is no barrier from that side.", "centre": "Si6", "centre's_charge": 1.92, "centre's_neighbours": [{"atoms": "Si6–O9", "group": "O(Si), which leaves", "length_ang": 1.626, "bond_order": 0.7, "charge": -1.01, "hydrogen_bonds_accepted": 0}, {"atoms": "Si6–O5", "group": "O(Si)", "length_ang": 1.68, "bond_order": 0.64, "charge": -1.02, "hydrogen_bonds_accepted": 0, "angle_from_the_leaving_atom": 101}, {"atoms": "Si6–O7", "group": "OH", "length_ang": 1.659, "bond_order": 0.7, "charge": -0.87, "hydrogen_bonds_accepted": 1, "angle_from_the_leaving_atom": 115}, {"atoms": "Si6–O8", "group": "OH", "length_ang": 1.645, "bond_order": 0.75, "charge": -0.9, "hydrogen_bonds_accepted": 0, "angle_from_the_leaving_atom": 117}, {"atoms": "Si6–O20", "group": "OH₂", "length_ang": 2.296, "bond_order": 0.21, "charge": -0.75, "hydrogen_bonds_accepted": 0, "angle_from_the_leaving_atom": 81}]}, {"point": "intermediate 1", "what": "an adduct", "molecules": "Si₃H₁₀O₁₁ + H₃PO₄ + 3 H₂O", "free_energy_at_25_C_kJ_per_mol": {"ωB97M-V": 53.7, "PBE0-D3(BJ)": 48.9, "r²SCAN-D4": 44.7, "LC-ωPBE-D3(BJ)": 51.8, "ωB97M-V in C-PCM": 52.5}, "energy_without_thermal_terms_by_ωB97M-V_kJ_per_mol": -25.4, "centre": "Si6", "centre's_charge": 1.9, "centre's_neighbours": [{"atoms": "Si6–O9", "group": "O(Si), which leaves", "length_ang": 1.643, "bond_order": 0.68, "charge": -1.02, "hydrogen_bonds_accepted": 0}, {"atoms": "Si6–O5", "group": "O(Si)", "length_ang": 1.65, "bond_order": 0.67, "charge": -1.02, "hydrogen_bonds_accepted": 0, "angle_from_the_leaving_atom": 118}, {"atoms": "Si6–O7", "group": "OH", "length_ang": 1.756, "bond_order": 0.56, "charge": -0.83, "hydrogen_bonds_accepted": 1, "angle_from_the_leaving_atom": 92}, {"atoms": "Si6–O8", "group": "OH₂", "length_ang": 1.976, "bond_order": 0.36, "charge": -0.7, "hydrogen_bonds_accepted": 0, "angle_from_the_leaving_atom": 89}, {"atoms": "Si6–O20", "group": "OH", "length_ang": 1.654, "bond_order": 0.75, "charge": -0.9, "hydrogen_bonds_accepted": 0, "angle_from_the_leaving_atom": 120}]}, {"point": "saddle 2", "what": "Between the two ends of its descents, Si6–O9 breaks, H33 moves from O15 to O9 and H38 moves from O21 to O22.", "unstable_mode_per_cm": "426i", "that_mode_mostly_changes": ["O21–H38", "O22–H38"], "free_energy_at_25_C_kJ_per_mol": {"ωB97M-V": 79.0, "PBE0-D3(BJ)": 66.7, "r²SCAN-D4": 58.6, "LC-ωPBE-D3(BJ)": 73.1, "ωB97M-V in C-PCM": 78.3}, "energy_without_thermal_terms_by_ωB97M-V_kJ_per_mol": -1.3, "centre": "Si6", "centre's_charge": 1.9, "centre's_neighbours": [{"atoms": "Si6–O9", "group": "OH(Si), which leaves", "length_ang": 1.956, "bond_order": 0.36, "charge": -0.86, "hydrogen_bonds_accepted": 0}, {"atoms": "Si6–O5", "group": "O(Si)", "length_ang": 1.639, "bond_order": 0.66, "charge": -1.02, "hydrogen_bonds_accepted": 0, "angle_from_the_leaving_atom": 89}, {"atoms": "Si6–O7", "group": "OH", "length_ang": 1.657, "bond_order": 0.73, "charge": -0.89, "hydrogen_bonds_accepted": 1, "angle_from_the_leaving_atom": 89}, {"atoms": "Si6–O8", "group": "OH", "length_ang": 1.652, "bond_order": 0.75, "charge": -0.9, "hydrogen_bonds_accepted": 0, "angle_from_the_leaving_atom": 85}, {"atoms": "Si6–O21", "group": "OH", "length_ang": 1.782, "bond_order": 0.52, "charge": -0.79, "hydrogen_bonds_accepted": 1, "angle_from_the_leaving_atom": 178}], "other_changing_bonds": [{"atoms": "O9–H33", "length_ang": 1.041, "bond_order": 0.61}, {"atoms": "O15–H33", "length_ang": 1.462, "bond_order": 0.21}, {"atoms": "O21–H38", "length_ang": 1.267, "bond_order": 0.36}, {"atoms": "O22–H38", "length_ang": 1.161, "bond_order": 0.47}]}, {"point": "the products' complex", "molecules": "Si₂H₆O₇ + SiH₄O₄ + H₃PO₄ + 3 H₂O", "free_energy_at_25_C_kJ_per_mol": {"ωB97M-V": 19.4, "PBE0-D3(BJ)": 8.8, "r²SCAN-D4": 6.6, "LC-ωPBE-D3(BJ)": 18.0, "ωB97M-V in C-PCM": 23.2}, "energy_without_thermal_terms_by_ωB97M-V_kJ_per_mol": -50.2, "centre": "Si6", "centre's_charge": 1.96, "centre's_neighbours": [{"atoms": "Si6–O9", "group": "OH(Si), which leaves", "length_ang": 3.515, "bond_order": 0, "charge": -0.9, "hydrogen_bonds_accepted": 1}, {"atoms": "Si6–O5", "group": "O(Si)", "length_ang": 1.63, "bond_order": 0.69, "charge": -1.02, "hydrogen_bonds_accepted": 0}, {"atoms": "Si6–O7", "group": "OH", "length_ang": 1.64, "bond_order": 0.73, "charge": -0.91, "hydrogen_bonds_accepted": 1}, {"atoms": "Si6–O8", "group": "OH", "length_ang": 1.625, "bond_order": 0.78, "charge": -0.93, "hydrogen_bonds_accepted": 0}, {"atoms": "Si6–O21", "group": "OH", "length_ang": 1.629, "bond_order": 0.76, "charge": -0.91, "hydrogen_bonds_accepted": 0}]}], "barrier": {"at_25_C_kJ_per_mol": {"ωB97M-V": 79.0, "PBE0-D3(BJ)": 74.1, "r²SCAN-D4": 67.8, "LC-ωPBE-D3(BJ)": 73.1, "ωB97M-V in C-PCM": 78.3}, "range_over_the_methods_kJ_per_mol": 11.2, "that_range_as_percent_of_ωB97M-V's_barrier": 14, "by_ωB97M-V_it_runs": "from the separate reactants to saddle 2", "its_parts_by_ωB97M-V_kJ_per_mol": {"energy_in_a_vacuum": -48.6, "the_continuum": 47.3, "zero_point_energy": 10.0, "thermal_enthalpy": -9.5, "minus_T_times_entropy": 79.7}, "the_same_rise_by_the_structures'_B3LYP-D4_kJ_per_mol": 60.3}, "rates": [{"celsius": 25, "barrier_by_ωB97M-V_kJ_per_mol": 79.0, "log10_of_the_rate_per_second_with_1_mol_per_L_of_etchant": {"ωB97M-V": -1.0, "PBE0-D3(BJ)": -0.2, "r²SCAN-D4": 0.9, "LC-ωPBE-D3(BJ)": 0.0, "ωB97M-V in C-PCM": -0.9}, "log10_of_the_dilute_rate_constant_from_the_separate_reactants_by_ωB97M-V_L_per_mol_s": -1.0}, {"celsius": 80, "barrier_by_ωB97M-V_kJ_per_mol": 93.5, "log10_of_the_rate_per_second_with_1_mol_per_L_of_etchant": {"ωB97M-V": -1.0, "PBE0-D3(BJ)": 0.9, "r²SCAN-D4": 2.0, "LC-ωPBE-D3(BJ)": -0.1, "ωB97M-V in C-PCM": -0.9}}, {"celsius": 160, "barrier_by_ωB97M-V_kJ_per_mol": 114.9, "log10_of_the_rate_per_second_with_1_mol_per_L_of_etchant": {"ωB97M-V": -0.9, "PBE0-D3(BJ)": 0.6, "r²SCAN-D4": 1.5, "LC-ωPBE-D3(BJ)": -0.2, "ωB97M-V in C-PCM": -0.8}}], "another_path": {"mechanism": "associative: the centre takes a new group, and the bond breaks afterwards", "points": ["the reactants' complex", "saddle 1", "intermediate 1", {"point": "saddle 3", "what": "Between the two ends of its descents, H33 moves from O15 to O9.", "unstable_mode_per_cm": "273i", "that_mode_mostly_changes": ["O15–H33", "O9–H33"], "free_energy_at_25_C_kJ_per_mol": {"ωB97M-V": 61.3, "PBE0-D3(BJ)": 55.7, "r²SCAN-D4": 48.1, "LC-ωPBE-D3(BJ)": 56.2, "ωB97M-V in C-PCM": 60.6}, "energy_without_thermal_terms_by_ωB97M-V_kJ_per_mol": -6.5, "note": "By ωB97M-V, with the thermal terms, it lies under a neighbouring minimum, and so is no barrier from that side.", "centre": "Si6", "centre's_charge": 1.89, "centre's_neighbours": [{"atoms": "Si6–O9", "group": "OH(Si), which leaves", "length_ang": 1.855, "bond_order": 0.43, "charge": -0.89, "hydrogen_bonds_accepted": 0}, {"atoms": "Si6–O5", "group": "O(Si)", "length_ang": 1.643, "bond_order": 0.67, "charge": -1.02, "hydrogen_bonds_accepted": 0, "angle_from_the_leaving_atom": 92}, {"atoms": "Si6–O7", "group": "OH", "length_ang": 1.658, "bond_order": 0.73, "charge": -0.89, "hydrogen_bonds_accepted": 1, "angle_from_the_leaving_atom": 91}, {"atoms": "Si6–O8", "group": "OH", "length_ang": 1.65, "bond_order": 0.75, "charge": -0.9, "hydrogen_bonds_accepted": 0, "angle_from_the_leaving_atom": 88}, {"atoms": "Si6–O21", "group": "OH₂", "length_ang": 1.857, "bond_order": 0.44, "charge": -0.71, "hydrogen_bonds_accepted": 0, "angle_from_the_leaving_atom": 179}], "other_changing_bonds": [{"atoms": "O9–H33", "length_ang": 1.134, "bond_order": 0.48}, {"atoms": "O15–H33", "length_ang": 1.282, "bond_order": 0.34}]}, {"point": "intermediate 2", "what": "an adduct", "molecules": "Si₃H₁₁O₁₁⁺ + H₂PO₄⁻ + 3 H₂O", "free_energy_at_25_C_kJ_per_mol": {"ωB97M-V": 66.7, "PBE0-D3(BJ)": 61.3, "r²SCAN-D4": 54.8, "LC-ωPBE-D3(BJ)": 62.0, "ωB97M-V in C-PCM": 66.3}, "energy_without_thermal_terms_by_ωB97M-V_kJ_per_mol": -6.2, "centre": "Si6", "centre's_charge": 1.9, "centre's_neighbours": [{"atoms": "Si6–O9", "group": "OH(Si), which leaves", "length_ang": 1.892, "bond_order": 0.4, "charge": -0.86, "hydrogen_bonds_accepted": 0}, {"atoms": "Si6–O5", "group": "O(Si)", "length_ang": 1.64, "bond_order": 0.67, "charge": -1.02, "hydrogen_bonds_accepted": 0, "angle_from_the_leaving_atom": 91}, {"atoms": "Si6–O7", "group": "OH", "length_ang": 1.653, "bond_order": 0.74, "charge": -0.89, "hydrogen_bonds_accepted": 1, "angle_from_the_leaving_atom": 91}, {"atoms": "Si6–O8", "group": "OH", "length_ang": 1.648, "bond_order": 0.75, "charge": -0.9, "hydrogen_bonds_accepted": 0, "angle_from_the_leaving_atom": 87}, {"atoms": "Si6–O21", "group": "OH₂", "length_ang": 1.839, "bond_order": 0.45, "charge": -0.71, "hydrogen_bonds_accepted": 0, "angle_from_the_leaving_atom": 179}], "imaginary_modes_counted_as_real_per_cm": ["59i"]}, {"point": "saddle 4", "what": "Between the two ends of its descents, Si6–O9 breaks and H38 moves from O21 to O22.", "unstable_mode_per_cm": "310i", "that_mode_mostly_changes": ["O21–H38", "O22–H38"], "free_energy_at_25_C_kJ_per_mol": {"ωB97M-V": 81.6, "PBE0-D3(BJ)": 73.1, "r²SCAN-D4": 65.6, "LC-ωPBE-D3(BJ)": 77.8, "ωB97M-V in C-PCM": 85.7}, "energy_without_thermal_terms_by_ωB97M-V_kJ_per_mol": 5.7, "centre": "Si6", "centre's_charge": 1.9, "centre's_neighbours": [{"atoms": "Si6–O9", "group": "OH(Si), which leaves", "length_ang": 2.086, "bond_order": 0.29, "charge": -0.86, "hydrogen_bonds_accepted": 0}, {"atoms": "Si6–O5", "group": "O(Si)", "length_ang": 1.635, "bond_order": 0.67, "charge": -1.02, "hydrogen_bonds_accepted": 0, "angle_from_the_leaving_atom": 87}, {"atoms": "Si6–O7", "group": "OH", "length_ang": 1.639, "bond_order": 0.77, "charge": -0.92, "hydrogen_bonds_accepted": 0, "angle_from_the_leaving_atom": 87}, {"atoms": "Si6–O8", "group": "OH", "length_ang": 1.648, "bond_order": 0.75, "charge": -0.9, "hydrogen_bonds_accepted": 0, "angle_from_the_leaving_atom": 83}, {"atoms": "Si6–O21", "group": "OH", "length_ang": 1.764, "bond_order": 0.54, "charge": -0.8, "hydrogen_bonds_accepted": 1, "angle_from_the_leaving_atom": 178}], "other_changing_bonds": [{"atoms": "O21–H38", "length_ang": 1.279, "bond_order": 0.35}, {"atoms": "O22–H38", "length_ang": 1.15, "bond_order": 0.48}]}, "the products' complex"], "barrier_at_25_C_kJ_per_mol": {"ωB97M-V": 81.6, "PBE0-D3(BJ)": 80.6, "r²SCAN-D4": 74.7, "LC-ωPBE-D3(BJ)": 77.8, "ωB97M-V in C-PCM": 85.7}}, "net_reaction": {"about": "That bond's reaction with the neutral reagent, between separate molecules in the continuum with no explicit water, each at 1 mol/L but for water, which is pure. Against eight measured equilibria, ωB97M-V's net reactions are 28 kJ/mol (109%) too favourable for the four in which HF replaces a borate's OH, and 6 (47%) off on average for the rest.", "smiles": "O + O[Si](O)(O)O[Si](O)(O)O[Si](O)(O)O >> O[Si](O)(O)O + O[Si](O)(O)O[Si](O)(O)O", "free_energy_at_25_C_kJ_per_mol": {"ωB97M-V": 6.4, "PBE0-D3(BJ)": 9.4, "r²SCAN-D4": 8.0, "LC-ωPBE-D3(BJ)": 8.7, "CCSD(T)": 6.4, "ωB97M-V in C-PCM": 9.0}, "energy_without_thermal_terms_by_ωB97M-V_kJ_per_mol": 36.1}, "other_saddles_or_held_points": {"about": "These are the structures' own B3LYP-D4 energies, with no thermal terms, above the reactants' complex. None is on the paths above.", "list": [{"between": ["the products' complex", "an adduct"], "is_a_saddle": true, "energy_kJ_per_mol": 93.7, "changing_bonds_ang": ["Si–O 2.16"]}, {"between": ["the reactants' complex", "the products' complex"], "is_a_saddle": true, "energy_kJ_per_mol": 108.1, "changing_bonds_ang": ["Si–O 2.24", "O–H 1.48", "O–H 1.05"]}]}, "starts_in_the_search": 9293, "series": ["Si(OH)–OSi(OH)₃, with OH or OSi(OH)₃ on the centre, in which what changes is the number of OSi(OH)₃ groups on the centre", "Si(OSi(OH)₃)(OH)₂–OSi(OH)₃ with each etchant"], "structures_ang": {"the separate cluster": ["O 1.073 -2.016 0.467", "Si 1.214 -0.681 1.416", "O -0.103 -0.438 2.345", "O 2.513 -0.868 2.373", "O 1.410 0.538 0.356", "Si 0.749 1.548 -0.737", "O 1.774 1.749 -1.986", "O 0.421 3.015 -0.118", "O -0.682 0.932 -1.205", "Si -1.710 -0.326 -1.095", "O -0.982 -1.737 -1.448", "O -2.918 -0.219 -2.176", "O -2.220 -0.269 0.472", "H 0.995 -2.886 0.890", "H -0.952 -0.325 1.865", "H 2.686 -0.236 3.087", "H 2.214 0.976 -2.373", "H 1.152 3.593 0.148", "H -0.233 -1.998 -0.869", "H -3.505 0.552 -2.172", "H -2.897 -0.902 0.760"], "the reactants' complex": ["O 2.530 0.932 -2.695", "Si 1.725 0.351 -1.401", "O 0.352 -0.449 -1.813", "O 1.406 1.694 -0.534", "O 2.629 -0.717 -0.583", "Si 2.815 -1.735 0.673", "O 4.322 -2.330 0.511", "O 2.662 -0.979 2.101", "O 1.701 -2.921 0.531", "Si 0.124 -3.318 0.662", "O -0.146 -4.795 0.034", "O -0.773 -2.238 -0.189", "O -0.361 -3.291 2.217", "O -1.769 3.190 0.303", "O -1.786 0.958 3.376", "P -0.851 0.362 2.228", "O -0.230 1.572 1.570", "O -1.910 -0.336 1.257", "O 0.102 -0.674 2.757", "O -0.269 3.467 -1.800", "O -3.276 1.341 -0.563", "O -1.570 1.183 -2.742", "H 2.804 0.322 -3.396", "H -0.384 0.095 -2.209", "H 0.838 1.607 0.281", "H 4.661 -2.947 1.176", "H 1.733 -0.789 2.407", "H 0.291 -5.567 0.425", "H -0.339 -1.657 -0.873", "H -0.261 -2.397 2.629", "H -1.146 2.607 0.875", "H -2.473 2.506 -0.048", "H -2.243 0.290 3.916", "H -1.219 3.440 -0.511", "H -1.531 -1.078 0.698", "H 0.057 4.307 -2.158", "H 0.511 2.984 -1.436", "H -2.801 1.175 -1.412", "H -2.937 0.652 0.048", "H -1.171 2.076 -2.635", "H -1.817 1.107 -3.677"], "saddle 1": ["O 1.775 -1.797 -1.115", "Si 0.820 -2.902 -0.369", "O 0.515 -3.974 -1.562", "O 1.585 -3.575 0.924", "O -0.517 -2.256 0.251", "Si -1.396 -0.830 0.391", "O -0.416 0.014 1.430", "O -2.803 -1.445 0.979", "O -1.403 -0.302 -1.147", "Si -0.925 0.275 -2.577", "O -1.319 1.832 -2.783", "O 0.716 0.120 -2.676", "O -1.666 -0.506 -3.806", "O -2.876 1.456 3.381", "O 1.035 1.998 0.739", "P 2.372 1.617 0.022", "O 2.229 1.923 -1.510", "O 3.331 2.754 0.546", "O 2.827 0.227 0.309", "O -2.664 1.065 0.659", "O -1.199 3.179 -0.463", "O 1.730 -1.147 2.497", "H 2.214 -1.097 -0.561", "H -0.129 -4.681 -1.410", "H 2.401 -4.076 0.776", "H 0.300 -0.520 1.883", "H -2.775 -2.405 1.106", "H -1.274 2.421 -1.986", "H 1.115 -0.677 -2.238", "H -1.482 -1.447 -3.945", "H -3.686 1.079 3.760", "H -2.159 0.931 3.773", "H 0.426 1.215 1.013", "H 1.665 1.260 -2.022", "H 4.226 2.756 0.162", "H -2.778 1.234 1.624", "H -2.207 1.861 0.309", "H -1.380 4.127 -0.373", "H -0.321 3.022 -0.058", "H 1.798 -2.077 2.204", "H 2.294 -0.651 1.865"], "intermediate 1": ["O 2.124 -2.197 1.785", "Si 0.676 -2.548 1.161", "O 0.697 -2.546 -0.505", "O 0.337 -4.031 1.752", "O -0.501 -1.505 1.517", "Si -1.110 0.024 1.413", "O 0.290 0.821 2.111", "O -2.716 -0.868 0.685", "O -0.934 0.823 -0.013", "Si -0.622 0.782 -1.604", "O -0.385 2.259 -2.204", "O 0.737 -0.132 -1.838", "O -1.887 0.144 -2.430", "O 0.960 3.975 -0.685", "O 2.080 1.939 0.855", "P 3.262 1.137 0.248", "O 3.033 1.008 -1.304", "O 4.451 2.179 0.353", "O 3.546 -0.160 0.917", "O -2.187 0.584 2.537", "O -4.248 0.682 -0.871", "O -1.974 -2.425 -1.427", "H 2.628 -1.404 1.450", "H 1.312 -3.147 -0.956", "H -0.537 -4.412 1.583", "H 0.631 0.450 2.938", "H -3.360 -0.251 0.237", "H 0.097 2.938 -1.651", "H 0.763 -1.028 -1.421", "H -2.027 -0.821 -2.281", "H 0.387 4.536 -0.140", "H 1.387 3.353 -0.056", "H 1.309 1.416 1.399", "H 2.183 0.530 -1.560", "H 5.313 1.857 0.038", "H -2.505 -1.551 -0.003", "H -1.804 1.220 3.160", "H -4.336 1.615 -0.621", "H -3.567 0.670 -1.575", "H -1.050 -2.707 -1.263", "H -2.454 -3.209 -1.731"], "saddle 2": ["O 1.613 -0.949 2.768", "Si 1.159 -1.329 1.234", "O 2.058 -2.530 0.560", "O -0.416 -1.706 1.271", "O 1.552 -0.037 0.373", "Si 1.276 1.258 -0.593", "O -0.175 2.037 -0.403", "O 2.310 1.601 -1.835", "O 0.418 0.056 -1.876", "Si 0.991 -1.264 -2.732", "O -0.185 -2.378 -2.698", "O 1.241 -0.891 -4.297", "O 2.403 -1.747 -2.092", "O -2.361 -0.036 2.337", "O -2.034 0.493 -1.727", "P -2.836 -0.645 -1.126", "O -3.964 -0.968 -2.208", "O -3.665 -0.178 0.127", "O -2.015 -1.879 -0.813", "O -0.961 2.338 2.232", "O 2.099 2.316 0.582", "O 1.539 1.823 2.888", "H 1.347 -1.505 3.516", "H 1.879 -3.458 0.773", "H -0.972 -1.819 0.442", "H -0.975 1.658 -0.829", "H 3.071 2.148 -1.590", "H -0.893 -2.288 -2.001", "H 2.002 -0.342 -4.538", "H 2.400 -2.111 -1.179", "H -1.629 -0.659 2.132", "H -1.925 0.848 2.367", "H -0.614 0.192 -1.904", "H -4.550 -1.709 -1.976", "H -3.149 -0.105 1.014", "H -0.746 2.366 1.267", "H -1.375 3.188 2.446", "H 1.867 2.069 1.802", "H 2.043 3.273 0.430", "H 0.556 2.028 2.850", "H 1.614 0.842 3.008"], "the products' complex": ["O 1.776 -0.136 3.701", "Si 1.370 -0.277 2.124", "O 1.920 -1.649 1.452", "O -0.264 -0.248 1.917", "O 2.077 0.984 1.404", "Si 2.112 2.350 0.514", "O 0.574 2.871 0.280", "O 2.902 2.105 -0.885", "O 1.413 0.276 -2.237", "Si 1.732 -1.329 -2.138", "O 2.942 -1.620 -1.089", "O 0.362 -2.141 -1.734", "O 2.334 -1.895 -3.547", "O 0.484 -3.682 0.636", "O -0.884 1.454 -1.523", "P -2.033 0.657 -0.994", "O -2.896 1.425 0.063", "O -1.549 -0.698 -0.327", "O -2.998 0.230 -2.127", "O -1.402 2.197 2.057", "O 2.965 3.504 1.284", "O -4.992 -1.272 -1.572", "H 1.513 -0.835 4.317", "H 1.320 -2.433 1.265", "H -0.728 0.592 2.167", "H 0.033 2.406 -0.409", "H 2.483 1.447 -1.492", "H 2.707 -1.599 -0.131", "H -0.378 -1.647 -1.317", "H 1.837 -1.732 -4.363", "H -0.420 -3.752 0.981", "H 0.384 -3.324 -0.272", "H 0.512 0.653 -2.049", "H -2.391 1.773 0.870", "H -1.040 -0.583 0.539", "H -1.707 2.763 2.782", "H -0.676 2.674 1.589", "H -5.649 -0.812 -1.024", "H 2.766 3.712 2.208", "H -3.795 -0.369 -1.878", "H -4.719 -2.039 -1.042"], "saddle 3": ["O 1.461 -1.331 2.961", "Si 0.887 -1.589 1.447", "O 1.611 -2.848 0.681", "O -0.723 -1.779 1.564", "O 1.343 -0.297 0.606", "Si 0.998 0.929 -0.432", "O -0.419 1.759 -0.205", "O 2.081 1.325 -1.612", "O 0.185 -0.226 -1.635", "Si 0.746 -1.541 -2.501", "O -0.425 -2.661 -2.434", "O 0.950 -1.169 -4.073", "O 2.171 -2.036 -1.896", "O -2.055 0.692 1.972", "O -2.193 0.167 -1.750", "P -3.056 -0.843 -0.995", "O -4.242 -1.189 -1.994", "O -3.786 -0.150 0.215", "O -2.296 -2.074 -0.568", "O 1.392 4.648 0.389", "O 1.827 2.091 0.756", "O 1.571 1.473 3.282", "H 1.185 -1.901 3.695", "H 1.365 -3.764 0.880", "H -1.287 -1.945 0.755", "H -1.191 1.502 -0.743", "H 2.819 1.888 -1.338", "H -1.131 -2.559 -1.742", "H 1.689 -0.601 -4.337", "H 2.143 -2.424 -0.993", "H -1.576 -0.160 2.052", "H -1.468 1.236 1.408", "H -0.933 -0.065 -1.736", "H -4.875 -1.853 -1.671", "H -3.157 0.206 0.934", "H 2.129 5.094 -0.060", "H 0.629 4.779 -0.197", "H 1.710 1.877 1.740", "H 1.666 3.077 0.620", "H 0.720 1.771 3.639", "H 1.536 0.492 3.320"], "intermediate 2": ["O 1.455 -1.324 2.952", "Si 0.880 -1.586 1.440", "O 1.605 -2.848 0.678", "O -0.730 -1.771 1.553", "O 1.339 -0.299 0.591", "Si 1.008 0.946 -0.423", "O -0.424 1.748 -0.225", "O 2.088 1.333 -1.606", "O 0.200 -0.228 -1.667", "Si 0.749 -1.570 -2.515", "O -0.433 -2.672 -2.421", "O 0.952 -1.216 -4.090", "O 2.170 -2.049 -1.896", "O -2.050 0.706 1.980", "O -2.221 0.211 -1.742", "P -3.060 -0.814 -0.996", "O -4.253 -1.186 -1.982", "O -3.799 -0.151 0.230", "O -2.288 -2.045 -0.577", "O 1.389 4.649 0.418", "O 1.812 2.097 0.765", "O 1.582 1.473 3.280", "H 1.179 -1.891 3.688", "H 1.356 -3.763 0.877", "H -1.295 -1.926 0.741", "H -1.195 1.464 -0.756", "H 2.831 1.891 -1.332", "H -1.142 -2.544 -1.734", "H 1.700 -0.666 -4.367", "H 2.141 -2.431 -0.990", "H -1.576 -0.150 2.052", "H -1.470 1.245 1.407", "H -0.851 -0.064 -1.766", "H -4.841 -1.893 -1.664", "H -3.172 0.211 0.942", "H 2.116 5.091 -0.049", "H 0.610 4.791 -0.145", "H 1.704 1.877 1.752", "H 1.655 3.086 0.633", "H 0.738 1.776 3.648", "H 1.541 0.492 3.316"], "saddle 4": ["O 1.628 -0.444 2.938", "Si 0.801 -0.687 1.536", "O 1.005 -2.171 0.922", "O -0.803 -0.419 1.760", "O 1.466 0.417 0.563", "Si 1.223 1.644 -0.489", "O -0.290 2.259 -0.626", "O 2.392 1.933 -1.614", "O 0.627 0.191 -1.862", "Si 1.373 -1.129 -2.553", "O 2.393 -0.708 -3.754", "O 2.351 -1.841 -1.468", "O 0.189 -2.072 -3.142", "O -1.030 -3.612 0.232", "O -1.906 0.434 -1.907", "P -2.672 -0.767 -1.395", "O -4.158 -0.768 -1.975", "O -2.922 -0.648 0.167", "O -2.071 -2.103 -1.745", "O -1.241 1.957 3.024", "O 1.770 2.850 0.677", "O 1.389 2.367 3.025", "H 1.428 -0.985 3.717", "H 0.213 -2.756 0.674", "H -1.047 0.410 2.248", "H -0.998 1.732 -1.055", "H 3.076 2.556 -1.326", "H 2.024 -0.309 -4.556", "H 1.956 -2.055 -0.591", "H -0.676 -2.129 -2.646", "H -0.763 -4.462 -0.151", "H -1.450 -3.106 -0.512", "H -0.383 0.233 -1.982", "H -4.626 0.082 -1.906", "H -2.095 -0.592 0.726", "H -1.717 1.940 3.870", "H -1.730 2.582 2.464", "H 1.586 2.620 1.921", "H 1.608 3.784 0.472", "H 0.392 2.334 3.130", "H 1.690 1.441 3.187"]}, "run_times": ["search by a learned potential (OrbMol-v2) plus a model of solvation (41 atoms): 1,046 s on 32 vCPUs (Intel Xeon).", "convergence of saddles, with the descents to their ends, by B3LYP-D4 in C-PCM water, in PySCF, 8 runs (41 atoms): 2,091 to 7,235 s each on 32 vCPUs (AMD EPYC, Intel Xeon).", "relaxation of the lowest candidates by B3LYP-D4 in C-PCM water, in PySCF, 6 runs (41 atoms): 146 to 1,890 s each on 32 vCPUs (AMD EPYC, Intel Xeon).", "vibrations by B3LYP-D4 in C-PCM water, in PySCF, 24 runs (41 atoms): 1,061 to 2,117 s each on 32 vCPUs (AMD EPYC, Intel Xeon).", "def2-TZVPD single points in PySCF, in four functionals in SMD water, and in ωB97M-V also in C-PCM and a vacuum, 11 runs (41 atoms): 1,336 to 4,280 s each on 16 vCPUs (AMD EPYC, Intel Xeon).", "search by a learned potential (OrbMol-v2) plus a model of solvation, 3 runs (15 to 21 atoms): 152 to 636 s each on 16 vCPUs (AMD EPYC, Intel Xeon).", "relaxation of the lowest candidates by B3LYP-D4 in C-PCM water, in PySCF, 3 runs (15 to 21 atoms): 182 to 318 s each on 8 vCPUs (AMD EPYC, Intel Xeon).", "vibrations by B3LYP-D4 in C-PCM water, in PySCF, 3 runs (15 to 21 atoms): 172 to 571 s each on 16 vCPUs (AMD EPYC).", "search by a learned potential (OrbMol-v2) plus a model of solvation, 2 runs (3 to 9 atoms): 10 to 208 s each on 4 vCPUs (AMD EPYC).", "relaxation of the lowest candidates by B3LYP-D4 in C-PCM water, in PySCF, 2 runs (3 to 9 atoms): 17 to 57 s each on 4 vCPUs (AMD EPYC).", "vibrations by B3LYP-D4 in C-PCM water, in PySCF, 2 runs (3 to 9 atoms): 7 to 62 s each on 4 vCPUs (AMD EPYC).", "def2-TZVPD single points in PySCF, in four functionals in SMD water, and in ωB97M-V also in C-PCM and a vacuum, 5 runs (3 to 21 atoms): 18 to 960 s each on 4 vCPUs (AMD EPYC, Intel Xeon)."]}